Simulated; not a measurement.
{"formula": "HoAu3", "space_group": "Pmmn", "property": "band gap", "method": {"name": "HSE06, without phonons or spin–orbit coupling", "program": "our DFT code", "known_error": "In our tests HSE06 closed several narrow gaps, of up to 0.3 eV, and an optical one of 0.75 eV. A zero can also be false where the real crystal has a lower symmetry."}, "notes": ["The remaining notes are on the crystal's structure and ground state.", "Ho is calculated as trivalent, with its 4f electrons held in the core, so their moment and levels are left out. Its PAW file is pslibrary's, regenerated with an added f projector that was set by agreement with VASP.", "The ground state's values with spin–orbit coupling are our DFT code's without it, plus the changes that VASP finds in r²SCAN, since our DFT code can't add it with our PAW files that hold 4f electrons in the core."], "caution": "The crystal's structure or ground state is in some doubt; see the notes after the results.", "values": {"band_gap_eV": 0.0}, "structure": {"origin_choice": 2, "cell": {"a": 4.994, "b": 6.124, "c": 5.097}, "sites": [["Ho", "2a", 0.25, 0.25, 0.1559], ["Au", "2b", 0.25, 0.75, 0.1655], ["Au", "4e", 0.25, -0.0066, 0.6613]], "relaxed_in": "r²SCAN", "starting_structure": "a measured one from the Crystallography Open Database"}, "ground_state": {"method": "r²SCAN", "program": "our DFT code", "energy_above_hull_meV_per_atom": 0, "band_gap_eV": 0.0, "band_gap_with_spin_orbit_eV": 0.0, "magnetic_order_without_4f_moments": "none"}, "notes_on_the_results": {"notes": ["The remaining notes are on the crystal's structure and ground state.", "Learned potentials relaxed some other structures of this formula and put them higher, and DFT didn't calculate them, so one may still be lower."]}, "run_times": {"this_property": ["Our DFT code, HSE06 single point with band energies (8 atoms, 108 k-points, bands at 8 k-points): 3.1 min on 16 vCPUs (AMD EPYC)."]}}